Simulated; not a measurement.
{"formula": "CaSnB2S6", "space_group": "R-3", "property": "lattice thermal conductivity", "of": {"temperature_K": 300}, "method": {"name": "the phonons' Boltzmann equation with three-phonon, four-phonon and isotope scattering, and wave-like tunnelling between branches, on forces from r²SCAN", "program": "The DFT code, phono3py 4.13 and FourPhonon 1.3, with our own scripts for the force constants", "known_error": "In our test of r²SCAN near 300 K on 44 crystals that are bonded in three dimensions, it lay typically 13% above single crystals' measured values and 50% above polycrystals', and one in ten was off by a factor of 2."}, "notes": ["The crystal is taken as perfectly ordered, and any mixing of its elements on one kind of site, as in a solid solution, would usually lower the conductivity, and greatly if their masses differ widely.", "The conductivity is a mean over directions, for the perfect lattice as it is at 0 K, whether or not that survives to this temperature.", "The force constants were fitted to the forces in 142 randomly displaced supercells, with Born charges found by perturbation theory with r²SCAN.", "The strongest bonds set the cubic forces' share, which says little of a loosely held atom.", "The carriers' medians are weighted by the heat that each mode carries, and that of the free path needn't be the product of the other two. These medians follow whichever modes still carry the heat, so more scattering can raise them.", "Branches are counted from the lowest at each wavevector.", "The phonons' mesh has 1,089 wavevectors, and a listed mode's share of the heat is that of all its equivalent wavevectors together. The modes nearest Γ also stand for the longer waves that the mesh misses, so their shares, and those of the lowest frequencies, depend on the mesh. The four-phonon rates are sampled at random, so the lifetime and share of a mode that is scattered mostly that way can be far off.", "Tunnelling between branches is in the conductivity, and is left out of the shares of the heat and of the medians.", "Wavevectors q are in the reciprocal axes of the conventional cell.", "The values leave out spin–orbit coupling.", "The remaining notes are on the crystal's structure and ground state.", "The gap in r²SCAN is typically 20 to 30% too narrow, by our tests."], "structure": {"cell": {"a": 6.062, "c": 19.936}, "sites": [["Ca", "3a", 0, 0, 0], ["Sn", "3b", 0, 0, 0.5], ["B", "6c", 0, 0, 0.2381], ["S", "18f", 0.0118, 0.3039, 0.2429]], "relaxed_in": "r²SCAN", "starting_structure": "a calculated one from the Open Quantum Materials Database"}, "values": {"conductivity_W_per_m_K": 2.5, "conductivity_by_axis_W_per_m_K": {"a": 2.7, "b": 2.7, "c": 2.0}, "isotopically_pure_conductivity_W_per_m_K": 2.5, "conductivity_in_100_nm_grains_W_per_m_K": 1.7, "conductivity_by_axis_within_one_100_nm_grain_W_per_m_K": {"a": 1.9, "b": 1.9, "c": 1.4}, "frequency_below_which_heat_is_carried_in_100_nm_grains_cm-1": {"50%": 59, "90%": 174}, "percent_of_heat_by_the_lowest_three_branches_in_100_nm_grains": 62, "lattice_thermal_diffusivity_mm2_per_s": 1.5, "isochoric_heat_capacity_MJ_per_m3_K": 1.59, "heat_carriers": {"median_free_path_nm": 29, "median_speed_km_per_s": 2.6, "median_lifetime_ps": 9.6, "percent_of_heat_capacity_that_carries_half_the_heat": 0.68}, "frequency_below_which_heat_is_carried_cm-1": {"50%": 44, "90%": 150}, "percent_of_heat_by_frequency_cm-1": {"0 to 20": 3, "20 to 40": 38, "40 to 60": 23, "60 to 80": 9, "80 to 100": 8, "100 to 120": 4, "120 to 140": 3, "140 to 160": 3, "160 to 180": 2, "180 to 200": 2, "over 200": 4}, "percent_of_heat_by_branch": {"1": 21, "2": 28, "3": 25, "4": 3, "5": 3, "6": 4, "7 to 30": 17}, "modes_that_carry_the_most_heat": [{"branch": 3, "at": "q = (1/11, 0, 0)", "equivalent_wavevectors": 6, "frequency_cm-1": 36, "speed_km_per_s": 6.0, "lifetime_ps": 30, "percent_of_heat": 9.4}, {"branch": 2, "at": "q = (1/11, 0, 0)", "equivalent_wavevectors": 6, "frequency_cm-1": 21, "speed_km_per_s": 3.6, "lifetime_ps": 42, "percent_of_heat": 4.7}, {"branch": 3, "at": "q = (0, 0, 1/3)", "equivalent_wavevectors": 2, "frequency_cm-1": 25, "speed_km_per_s": 4.5, "lifetime_ps": 65, "percent_of_heat": 4.0}, {"branch": 1, "at": "q = (1/11, 0, 1/3)", "equivalent_wavevectors": 6, "frequency_cm-1": 22, "speed_km_per_s": 2.7, "lifetime_ps": 58, "percent_of_heat": 3.2}, {"branch": 2, "at": "q = (1/11, 0, 1/3)", "equivalent_wavevectors": 6, "frequency_cm-1": 23, "speed_km_per_s": 2.9, "lifetime_ps": 49, "percent_of_heat": 3.1}, {"branch": 3, "at": "q = (0, 1/11, 1/3)", "equivalent_wavevectors": 6, "frequency_cm-1": 41, "speed_km_per_s": 5.0, "lifetime_ps": 15, "percent_of_heat": 2.9}, {"branch": 1, "at": "q = (0, 1/11, 1/3)", "equivalent_wavevectors": 6, "frequency_cm-1": 23, "speed_km_per_s": 2.8, "lifetime_ps": 42, "percent_of_heat": 2.4}, {"branch": 1, "at": "q = (1/11, 0, 0)", "equivalent_wavevectors": 6, "frequency_cm-1": 15, "speed_km_per_s": 2.6, "lifetime_ps": 35, "percent_of_heat": 2.0}], "heat_capacity_weighted_anharmonic_linewidth_percent_of_frequency": 2.5, "cubic_forces_at_classical_thermal_displacements_percent_of_harmonic": 18, "four_phonon_percent_of_heat_carrying_phonons_scattering": 16, "tunnelling_percent_of_conductivity": 9}, "ground_state": {"method": "r²SCAN", "program": "dft", "energy_above_hull_meV_per_atom": 74, "magnetic_order": "none"}, "notes_on_the_results": {"notes": ["The conductivity would be 19% higher without four-phonon scattering, and unchanged in the relaxation-time approximation.", "Our own correction for the longest sound waves, which phono3py's mesh samples poorly, gives 13% of the conductivity.", "The grains' walls are taken to scatter every phonon. The conductivity in grains includes 0.23 W/(m K) of tunnelling, which was calculated again with the walls' scattering added to the modes' widths. The values by axis within one grain include tunnelling.", "Tunnelling isn't calculated again for the mean values without four-phonon scattering and with one isotope of each element, but is held at 0.23 W/(m K).", "By the fitted force constants, the lowest optical mode at Γ is 67 cm⁻¹, with 77% of its kinetic energy on S and 14% on Ca; and the lowest mode of the waves that double the cell, at q = (0, 1/2, 1), is 50 cm⁻¹, with 48% of its kinetic energy on Sn, 29% on S and 22% on Ca. A mode can be low because its atoms are heavy, so these shares needn't show which atom is held most loosely.", "A separate calculation of its harmonic spectrum, by frozen waves, found no imaginary mode at its own wavevectors."]}, "run_times": {"this_property": ["Drawing of randomly displaced supercells: 1 s on 4 vCPUs (Intel Xeon).", "r²SCAN single point, 116 runs: from 5 s (40 atoms, 9 k-points) to 17 s (50 atoms, 18 k-points) on 16 vCPUs, summing to 16 min.", "r²SCAN single point, 30 runs: from 8 s (30 atoms, 9 k-points) to 26 s (40 atoms, 2×2×2 k-mesh) on 4 vCPUs, summing to 8.6 min.", "r²SCAN DFPT permittivity and Born charges with their ground state (10 atoms, 81 k-points, further k-points of its own for the field's response): 23 s on 16 vCPUs (Intel Xeon).", "phono3py and FourPhonon, phonon Boltzmann transport with three-phonon scattering and randomly sampled four-phonon processes, after a fit of force constants to given forces (10 atoms, 1,089 three-phonon q-points): 4.6 min on 16 vCPUs (AMD EPYC).", "Together these used 6.3 vCPU-hours."]}}